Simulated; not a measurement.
{"formula": "AgAlO2", "space_group": "P6_3/mmc", "property": "point defect", "of": {"defect": "Al vacancy"}, "method": {"name": "HSE06 supercell at one k-point, with the atoms held where r²SCAN left them after a search in PBEsol, and corrected for its size", "program": "VASP 6.6.1, with our DFT code for the band gap and the permittivities, and pydefect 0.10.1 for the correction", "known_error": "This sort of defect wasn't checked systematically, but donors' levels deeper than 0.1 eV were 0.3 eV from measured ones on average, and anion vacancies' 0.5 eV; it binds localised holes less deeply than our study in r²SCAN, by up to 2 eV in the widest gaps."}, "notes": ["Charges from +1 to −3 were calculated, in a supercell of 96 atoms whose images lie 10.0 Å apart. There, at one mean-value k-point, away from Γ, VASP relaxed 24 defect structures with PBEsol, and then, with r²SCAN, the best at each charge that the defect held. A relaxation stops, often at its first step in the second functional, once it is predicted to gain under 4 meV more in the first or 8 meV in the second, and that gain is counted. One that runs out of steps may have up to 50 meV left. The size correction (after Kumagai and Oba) uses a static permittivity of 8.1 to 11.0 by axis.", "VASP then ran HSE06 on six of the defect's structures and on the perfect cell, with the atoms held. Those are the states that were stable in r²SCAN or might become so, and the hybrid hasn't tested any other charge. The valence-band top is the perfect cell's highest level, moved by r²SCAN's step from its k-point to the true top, and the gap of 2.8 eV is HSE06's by our DFT code.", "At a charge of −1 or above, the vacancy's holes can bond the anions around it in many ways. So further starting structures brought those anions together, or moved one towards the empty site. The most promising new structures, if any, were also relaxed in r²SCAN, and count where it finds them clearly lower. A still lower one isn't ruled out.", "Each charge's spin was chosen at a k-point that splits degenerate levels, and in PBEsol unless another came close there, so a higher one may be the true one.", "The remaining notes are on the crystal's structure and ground state.", "r²SCAN puts Cu's and Ag's filled d levels too high, so such a compound's gap is typically 0.8 to 1.5 eV too narrow, and can close."], "caution": "Some of these results are doubtful; see the notes after them.", "structure": {"cell": {"a": 2.88, "c": 12.26}, "sites": [["Ag", "2c", "1/3", "2/3", 0.25], ["Al", "2a", 0, 0, 0], ["O", "4f", "1/3", "2/3", 0.0779]], "relaxed_in": "r²SCAN", "starting_structure": "a measured one from the Crystallography Open Database"}, "values": {"host_band_gap_eV": 2.84, "stable_charges": [0, -1, -2, -3], "transition_levels": [{"charges": "0/-1", "above_valence_band_eV": null, "below_conduction_band_eV": null}, {"charges": "-1/-2", "above_valence_band_eV": 0.83, "below_conduction_band_eV": 2.01}, {"charges": "-2/-3", "above_valence_band_eV": 1.43, "below_conduction_band_eV": 1.42}]}, "ground_state": {"method": "r²SCAN", "program": "our DFT code", "energy_above_hull_meV_per_atom": 0, "magnetic_order": "none"}, "notes_on_the_results": {"notes": ["A carrier is widely spread in the hybrid. In so small a cell its exchange with itself and the size correction then make its level too deep, so that isn't settled. In our tests such acceptors came out 0.15 to 0.35 eV deeper than measured.", "A charge of +1 isn't counted, since its last carriers are probably the band's own, which only so small a cell holds near the defect.", "As the Fermi level rises through the gap, the defect's charge seems to go from +1 to 0, then −1, then −2, then −3. (+1/0) isn't settled, and came out 0.01 eV above the valence-band top and 2.83 eV below the conduction-band bottom. (0/−1) isn't settled, and came out 0.51 eV above the valence-band top and 2.33 eV below the conduction-band bottom. (−1/−2) lies 0.83 eV above the valence-band top and 2.01 eV below the conduction-band bottom. (−2/−3) lies 1.43 eV above the valence-band top and 1.42 eV below the conduction-band bottom.", "Counting from the valence-band top, the study from r²SCAN's energies, in the same gap, has (0/−1) not settled; (−1/−2) not settled; (−2/−3) at 1.53 eV. That study's energy at a charge of −2 isn't plain r²SCAN's, whose self-interaction tends to spread a carrier. The trapped hole's energy is taken from its orbital, as calculated in the same structure without that carrier. Not all of that study's levels are settled.", "At a charge of −3, its 6 nearest O (at first 1.92 Å away) move about 0.2 Å outwards. At a charge of −2, with one unpaired electron and 57% of the atoms' spin on one O, its 6 nearest O (at first 1.92 Å away) move about 0.2 Å outwards. At a charge of −1, with two unpaired electrons and 50% of the atoms' spin on six O, its 6 nearest O (at first 1.92 Å away) move about 0.2 Å outwards. At a charge of 0, with one unpaired electron and 55% of the atoms' spin on six O and two Ag, its 6 nearest O (at first 1.92 Å away) move about 0.2 Å outwards. At a charge of +1, its 6 nearest O (at first 1.92 Å away) move about 0.2 Å outwards.", "At a charge of +1, 0 and −1 a carrier has a wide orbital, which in so small a cell gains up to 0.12 eV too much by exchange with itself, so it may be bound that much less. With self-interaction taken out, the study in r²SCAN traps a hole 1.53 eV from the valence-band top, at a charge of −2. Methods can differ by half an eV or more on such a carrier, even on one structure.", "HSE06 often makes so wide a gap too narrow, by a few tenths of an eV or, in the widest, by over 2 eV, so levels may lie further from one edge or both than is given, and one just inside the true gap may be missed."]}, "run_times": {"this_property": ["Our DFT code, r²SCAN single point (8 atoms, 128 k-points): 5 s on 4 vCPUs (AMD EPYC).", "Our DFT code, HSE06 single point with band energies (8 atoms, 128 k-points, bands at 2 k-points): 14 s on 16 vCPUs (AMD EPYC).", "Our DFT code, r²SCAN single point with band energies (8 atoms, 300 k-points, bands at 4 k-points): 5 s on 4 vCPUs (AMD EPYC).", "Our DFT code, r²SCAN DFPT Γ-point phonons, permittivity and Born charges with their ground state (8 atoms, 300 k-points, further k-points of its own for the field's response): 13 s on 16 vCPUs (AMD EPYC).", "pydefect, finite-size charge corrections, 40 runs: 2 to 5 s each on 4 vCPUs, summing to 1.7 min.", "Its runs, timed or not, include those on the perfect crystal, and the semilocal search for the defect's structures."]}}